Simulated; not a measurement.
{"formula": "GeIBr", "space_group": "P3m1", "property": "one free layer's structure and bands, and the energy to peel it off the crystal", "method": {"name": "r²SCAN+rVV10, with HSE06 for the gap that is marked so", "program": "dft", "known_error": "In our tests its exfoliation energies lay within the wide scatter of measurements for three crystals and 35% under the one measurement for a fourth, the gaps of 11 monolayers were on average a fifth narrower than tunnelling spectra give on a substrate (which itself narrows them), and the ionisation energies of three dichalcogenides were within 0.15 eV of the usual values on a substrate, so that with the narrow gaps their affinities came out 0.4 to 0.6 eV too large, while wide-gap BN's ionisation energy was 1.5 eV too small. Those tests were all without HSE06."}, "notes": ["A layer's two faces differ, and the crystal's layers all point one way, so the free layer's energy includes that of the field across it, which the crystal lacks.", "The layer is polar, so its ionisation energies and affinities are for its lower face and then its upper one, by the heights in its structure.", "The layer's other figures leave out spin–orbit coupling.", "The shortest contact between the crystal's layers is I–Br.", "The layer was relaxed with about 14 Å of vacuum between its images, keeping its symmetry, and wasn't tested for distortions or unstable vibrations. Its cell is converged to about 0.3% by its stress, with any steps made between relaxations in fixed cells.", "The space group and the ground state are the bulk crystal's, as are the sizes of the errors in the later notes, though their warnings about the method hold for the layer too.", "The remaining notes are on the crystal's structure and ground state.", "The gap of a halide in r²SCAN+rVV10 is typically 25 to 35% too narrow, by our tests.", "With spin–orbit coupling a gap in r²SCAN+rVV10 is usually too narrow, so it needn't be nearer the real one than the gap without."], "caution": "Some of these results are doubtful; see the notes after them.", "values": {"exfoliation_energy_meV_per_Å2": 13.5, "exfoliation_energy_meV_per_atom": 66, "layer_band_gap_eV": 2.61, "layer_gap_is_direct": false, "layer_least_direct_gap_eV": 3.01, "layer_valence_top_at": "a point 0.3 of the way from Γ to K", "layer_conduction_bottom_at": "Γ", "layer_band_gap_hse06_eV": 3.05, "layer_band_gap_with_spin_orbit_eV": 2.47, "layer_ionisation_energy_eV": [6.6, 6.14], "layer_electron_affinity_eV": [3.98, 3.53], "layer_step_in_vacuum_level_eV": 0.45, "layer_magnetic_order": "none", "layer_thickness_between_outermost_nuclei_Å": 3.35, "layer_strain_when_freed_percent": 0.0, "layer_spacing_in_the_crystal_Å": 6.58, "shortest_contact_between_layers_Å": 4.01}, "structure": {"free_layer": {"layer_group_in_its_standard_setting": "p3m1", "cell": {"a": 4.116, "b": 4.116, "gamma": 120.0}, "columns": ["element", "x", "y", "height_Å"], "atoms": [["Ge", 0.0, 0.0, -0.135], ["I", 0.6667, 0.3333, 1.673], ["Br", 0.3333, 0.6667, -1.673]], "relaxed_in": "r²SCAN+rVV10"}, "bulk_crystal": {"cell": {"a": 4.116, "c": 6.577}, "sites": [["Ge", "1a", 0, 0, 0], ["I", "1b", "1/3", "2/3", 0.2723], ["Br", "1c", "2/3", "1/3", 0.7639]], "relaxed_in": "r²SCAN+rVV10", "starting_structure": "a calculated one from the Open Quantum Materials Database"}}, "ground_state": {"method": "r²SCAN+rVV10", "program": "dft", "energy_above_hull_meV_per_atom": 10, "magnetic_order": "none"}, "notes_on_the_results": {"notes": ["Where the edges lie is less sure than the gap, since other valleys may come close.", "In HSE06, by the DFT code, at the same positions and without spin–orbit coupling or a dipole correction, the layer's gap is 3.05 eV, indirect by 0.44 eV. The crystal's gap in HSE06 is 2.81 eV.", "In the DFT code's r²SCAN+rVV10, with no dipole correction, the layer's gap is 2.47 eV with spin–orbit coupling and 2.61 eV without."]}, "run_times": {"this_property": ["r²SCAN+rVV10 single point, 7 runs (3 atoms): from 6 s (36 k-points, cell with vacuum) to 12 s (180 k-points) on 4 vCPUs (Intel Xeon), summing to 59 s.", "r²SCAN+rVV10 relaxation in a fixed cell (3 atoms, 36 k-points, cell with vacuum, 4 steps): 13 s on 4 vCPUs (Intel Xeon).", "r²SCAN+rVV10 single point with band energies, 7 runs (3 atoms, 36 k-points, cell with vacuum): from 9 s (bands at 30 k-points) to 21 s (bands at 89 k-points) on 4 vCPUs (Intel Xeon), summing to 1.9 min.", "HSE06 single point with band energies, 2 runs (3 atoms): 15 s (144 k-points, bands at 3 k-points) and 22 s (36 k-points, bands at 5 k-points, cell with vacuum) on 16 vCPUs.", "r²SCAN+rVV10+SOC single point with band energies (3 atoms, 36 k-points, bands at 13 k-points, cell with vacuum): 20 s on 4 vCPUs (Intel Xeon).", "r²SCAN+rVV10+SOC single point with band energies (3 atoms, 36 k-points, with a search for the band edges over many further k-points, cell with vacuum): 8 s on 16 vCPUs (Intel Xeon).", "Together these used 26 vCPU-minutes."]}}